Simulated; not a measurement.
{"reaction": "SiF3(OMe) → SiF2(OMe) + F", "what": "Loss of F from trifluoro(methoxy)silane as a radical, in the gas", "ligands": {"OMe": "methoxo"}, "about": "Each species is calculated as one uncharged molecule in vacuum, in its lowest form found, whatever its form in a real solid, liquid or vapour. Molecules are chosen to fill series, and some have never been made.", "series": ["Loss of X from Si(OMe)X3 as a radical, in the gas", "Loss of F from SiF3Z as a radical, in the gas", "Loss of F from SiFₙ(OMe)₄₋ₙ as a radical, in the gas"], "method": {"program": "The DFT code, in Gaussian basis sets, with all electrons and scalar relativity (X2C).", "structures": "Shapes, conformers and spins were searched with the learned potential OrbMol-v2. The lowest few of each spin were then relaxed in PBE0-D3(BJ), which also gave the harmonic vibrations. That used x2c-TZVPPall on C and H, and the energies' basis on other atoms.", "energies": "Single points on those structures, each with a search for lower electronic states, in x2c-TZVPPall (quadruple zeta from K on) with added diffuse functions, and with no counterpoise correction. Open shells are unrestricted, and so is a singlet where that lowers it. Each species has the spin that is lowest in ωB97M-V, which is the main method. ωB97M(2) is a double hybrid.", "CCSD(T)": "On restricted Hartree–Fock orbitals, in x2c-TZVPPall, plus MP2's change on going to x2c-QZVPPall with added diffuse functions. Hf to Hg instead have cc-pwCVTZ-PP and cc-pwCVQZ-PP, with core potentials. The valence is correlated, with any shells just under it, and the rest is frozen. It isn't extrapolated to a complete basis.", "thermal_terms": "An ideal gas at 1 bar, of rigid rotors with PBE0-D3(BJ)'s unscaled harmonic vibrations. The entropy of modes under about 100 cm⁻¹ is damped by Grimme's formula. Only one conformer counts, so entropies and free energies of floppy molecules are rough. All the methods share these terms, and the spin–orbit shift.", "charges_and_bond_orders": "Intrinsic charges and spin populations come from the DFT code's own form of intrinsic atomic orbitals, and bond orders are Wiberg–Mayer indices in similar orbitals.", "spin_orbit_coupling": "Only degenerate radicals' first-order lowering is counted, from their PBE0 orbitals, or for a free atom from the DFT code's built-in PBE atom."}, "check_against_measurements": "On 36 measured main-group bond enthalpies (nearly all to H, halogens or alkyls, and none of them to Ga or In), ωB97M-V is off by a mean of 10 kJ/mol (3.1%), and passes the marks that were set beforehand. Its changes between like molecules are 18% off, and 40 of the 40 clear ones have the right sign. The other methods' mean errors are PBE0-D3(BJ) 4.7% on 39, r²SCAN-D4 5.4% on 39, ωB97M(2) 3.3%, CCSD(T) 3.3% on 38. Cases that the two ωB97M functionals were probably fitted to don't count for those.", "check_of_the_search": "Of 139 random reactions that were searched again, with 2.5 times the effort and other random starts, 0 of 263 species and 2 of 32 saddles came out over 4 kJ/mol lower. The largest fall in a barrier was 41 kJ/mol (13%). The reaction enthalpies moved by a mean of 0.1 kJ/mol (0.04%). That leaves out 1 whose repeat hadn't ended.", "products_less_reactants": {"enthalpy_at_298_K_kJ_per_mol": {"ωB97M-V": 683.9, "PBE0-D3(BJ)": 655.7, "r²SCAN-D4": 665.0, "ωB97M(2)": 678.2, "CCSD(T)": 688.0}, "agreement": "The 5 values agree on its sign. They span 32 kJ/mol, or 5% of ωB97M-V's.", "its_parts_kJ_per_mol": {"ωB97M-V electronic energy": 692.1, "spin–orbit shift": -1.7, "PBE0-D3(BJ) zero-point energy": -10.9, "heating to 298 K": 4.4}, "PBE0-D3(BJ)_entropy_at_298_K_J_per_mol_K": 153, "ωB97M-V_Gibbs_energy_at_1_bar_kJ_per_mol": {"298 K": 638, "500 K": 607, "700 K": 576}, "D3(BJ)_dispersion's_part_of_PBE0's_value_kJ_per_mol": 1.5}, "the_broken_bond_in_PBE0-D3(BJ)": {"ligand": "F", "distances_Å": {"Si–F": 1.573}, "bond_order": 0.68, "relaxed_force_constant_N_per_m": 586, "ligand's_intrinsic_charge_e": -0.55, "ligand's_Bader_charge_e": -0.85, "electronic_energy_to_part_the_unrelaxed_fragments_kJ_per_mol": 667, "their_relaxation_afterwards_kJ_per_mol": {"the rest": -4, "the ligand": 0}}, "ceilings_on_the_rate": {"method": "A rough ceiling, as no path was searched: the equilibrium constant, times the rate at which the two products would rejoin if every collision of hard spheres 5 Å across did so, and at most kT/h. A barrier to rejoining, a change of spin or the need to line up makes the real rate lower, perhaps by powers of ten. It's the forward rate alone, in the high-pressure limit, so a small molecule at a reactor's pressure can be far slower, and a surface far faster. The rates aren't checked against measurements, and an error of 10 kJ/mol changes one 8-fold at 300 °C. The methods share their entropies, whose error can be tenfold too, and isn't in the spread.", "200 °C": {"log10_of_the_rate_per_s": {"ωB97M-V": -57.5, "PBE0-D3(BJ)": -54.4, "r²SCAN-D4": -55.4, "ωB97M(2)": -56.9, "CCSD(T)": -58.0}, "spread_across_methods_in_powers_of_ten": 3.6, "in_ωB97M-V": {"set_by": "the products' parting", "ΔH_kJ_per_mol": 685, "log10_of_the_prefactor_of_exp(−ΔH/RT)_per_s": 18.1}}, "300 °C": {"log10_of_the_rate_per_s": {"ωB97M-V": -44.3, "PBE0-D3(BJ)": -41.8, "r²SCAN-D4": -42.6, "ωB97M(2)": -43.8, "CCSD(T)": -44.7}, "spread_across_methods_in_powers_of_ten": 2.9, "in_ωB97M-V": {"set_by": "the products' parting", "ΔH_kJ_per_mol": 685, "log10_of_the_prefactor_of_exp(−ΔH/RT)_per_s": 18.1}}, "400 °C": {"log10_of_the_rate_per_s": {"ωB97M-V": -35.1, "PBE0-D3(BJ)": -32.9, "r²SCAN-D4": -33.6, "ωB97M(2)": -34.7, "CCSD(T)": -35.4}, "spread_across_methods_in_powers_of_ten": 2.5, "in_ωB97M-V": {"set_by": "the products' parting", "ΔH_kJ_per_mol": 685, "log10_of_the_prefactor_of_exp(−ΔH/RT)_per_s": 18.1}}}, "species": [{"species": "SiF3(OMe)", "name": "trifluoro(methoxy)silane", "formula": "CH3F3OSi", "spin": "singlet", "starts_relaxed": {"by the learned potential": 16, "by DFT, until clearly higher": 1}, "in_PBE0-D3(BJ)": {"bonds_to_the_centre": [{"ligand": "F", "count": 3, "distances_Å": {"Si–F": 1.573}, "bond_order": 0.68, "relaxed_force_constant_N_per_m": 586, "ligand's_intrinsic_charge_e": -0.55}, {"ligand": "OMe", "count": 1, "distances_Å": {"Si–O": 1.596}, "bond_order": 0.83, "relaxed_force_constant_N_per_m": 564, "ligand's_intrinsic_charge_e": -0.43}], "angles_degrees": {"F–Si–F": [107, 109], "F–Si–O": [108, 112]}, "centre's_charge_e": {"intrinsic": 2.08, "Bader": 3.33}, "dipole_moment_D": 2.44, "highest_filled_level_eV": -9.45, "orbital_gap_eV": 9.11, "zero_point_energy_kJ_per_mol": 137.7, "entropy_at_298_K_J_per_mol_K": 352, "strongest_harmonic_infrared_bands_[cm⁻¹,km/mol]": [[934, 148], [980, 209], [1008, 200], [1171, 174], [1232, 214]], "atoms_Å": "Si 0.000 0.000 0.000; F 0.161 -1.349 -0.793; F -1.424 0.583 -0.287; F 1.077 0.992 -0.576; C 1.285 -0.708 2.260; O 0.150 -0.205 1.575; H 1.053 -0.710 3.323; H 1.510 -1.728 1.943; H 2.157 -0.074 2.088"}}, {"species": "SiF2(OMe)", "name": "difluoro(methoxo)silicon", "formula": "CH3F2OSi", "spin": "doublet", "⟨S²⟩_in_ωB97M-V": 0.751, "starts_relaxed": {"by the learned potential": 24, "by DFT, until clearly higher": 4}, "in_PBE0-D3(BJ)": {"bonds_to_the_centre": [{"ligand": "F", "count": 2, "distances_Å": {"Si–F": 1.585}, "bond_order": 0.71, "relaxed_force_constant_N_per_m": 541, "ligand's_intrinsic_charge_e": -0.55}, {"ligand": "OMe", "count": 1, "distances_Å": {"Si–O": 1.618}, "bond_order": 0.88, "relaxed_force_constant_N_per_m": 490, "ligand's_intrinsic_charge_e": -0.42}], "angles_degrees": {"F–Si–F": [108], "F–Si–O": [106, 110]}, "centre's_charge_e": {"intrinsic": 1.52, "Bader": 2.51}, "centre's_intrinsic_spin_population": 0.79, "dipole_moment_D": 2.5, "highest_filled_level_eV": -6.98, "orbital_gap_eV": 4.21, "zero_point_energy_kJ_per_mol": 126.7, "entropy_at_298_K_J_per_mol_K": 346, "strongest_harmonic_infrared_bands_[cm⁻¹,km/mol]": [[753, 58], [884, 141], [934, 159], [1151, 208], [1211, 102]], "atoms_Å": "Si 0.000 0.000 0.000; F 1.563 -0.196 -0.179; F -0.483 1.046 -1.101; C -1.420 1.130 2.014; O -0.215 0.607 1.485; H -1.846 1.888 1.354; H -2.154 0.337 2.174; H -1.184 1.588 2.973"}}, {"species": "F", "name": "fluorine atom", "formula": "F", "smiles": "[F]", "spin": "doublet", "⟨S²⟩_in_ωB97M-V": 0.752}], "run_times": ["search over shapes, conformers and spins, with the learned potential OrbMol-v2, 2 runs (8 to 9 atoms): 19 to 21 s each on 4 vCPUs (AMD EPYC).", "PBE0-D3(BJ) relaxations and vibrations, in the DFT code, 3 runs (1 to 9 atoms): 4 to 87 s each on 4 vCPUs (AMD EPYC).", "single points in four functionals, with PBE0's charges and bond orders, in the DFT code, 3 runs (1 to 9 atoms): 3 to 53 s each on 4 vCPUs (AMD EPYC).", "CCSD(T) in a triple-zeta basis, and MP2 in a quadruple-zeta one, in the DFT code, 2 runs (8 to 9 atoms): 49 to 75 s each on 8 vCPUs (AMD EPYC).", "CCSD(T) in a triple-zeta basis, and MP2 in a quadruple-zeta one, in the DFT code (1 atoms): 4 s on 4 vCPUs (AMD EPYC).", "PBE0-D3(BJ) single points of the two unrelaxed fragments, in the DFT code (8 atoms): 5 s on 4 vCPUs (AMD EPYC)."]}